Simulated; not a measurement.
{"formula": "Ca5Ge3O11", "space_group": "P-1", "property": "point defect", "of": {"defect": "Ca on Ge's site", "site": ["Ge", "2i", 0.4542, 0.4263, 0.2675]}, "method": {"name": "HSE06 supercell at one k-point, with the atoms held where r²SCAN left them after a search in PBEsol, and corrected for its size", "program": "VASP 6.6.1, with our DFT code for the band gap and the permittivities, and pydefect 0.10.1 for the correction", "known_error": "This sort of defect wasn't checked systematically, but donors' levels deeper than 0.1 eV were 0.3 eV from measured ones on average, and anion vacancies' 0.5 eV; it binds localised holes less deeply than our study in r²SCAN, by up to 2 eV in the widest gaps."}, "notes": ["This Ca has no valence electron left to give once the defect's charge is −2, so at 0 and +2 the further holes are on the host's atoms. Only the nearest neighbours are listed, so longer bonds may be left out.", "The remaining notes are on the crystal's structure and ground state.", "The gap in r²SCAN is typically 20 to 30% too narrow, by our tests."], "caution": "Some of these results are doubtful; see the notes after them.", "values": {"host_band_gap_eV": 5.19, "stable_charges": [3, 2, 0, -1, -2], "transition_levels": [{"charges": "+3/+2", "above_valence_band_eV": 0.3, "below_conduction_band_eV": 4.89}, {"charges": "+2/0", "above_valence_band_eV": 1.61, "below_conduction_band_eV": 3.58}, {"charges": "0/-1", "above_valence_band_eV": 2.18, "below_conduction_band_eV": 3.01}, {"charges": "-1/-2", "above_valence_band_eV": 2.29, "below_conduction_band_eV": 2.9}]}, "structure": {"cell": {"a": 6.96, "b": 6.981, "c": 11.019, "alpha": 85.45, "beta": 84.47, "gamma": 77.53}, "sites": [["Ca", "2i", 0.0032, 0.0325, 0.2431], ["Ca", "2i", 0.0747, 0.4506, 0.7536], ["Ca", "2i", 0.2887, 0.7009, 0.0044], ["Ca", "2i", 0.318, 0.6743, 0.4931], ["Ca", "2i", 0.4596, 0.0947, 0.7681], ["Ge", "2i", 0.1939, 0.1828, 0.4636], ["Ge", "2i", 0.2059, 0.2142, 0.0159], ["Ge", "2i", 0.4542, 0.4263, 0.2675], ["O", "2i", 0.0107, 0.6859, 0.8946], ["O", "2i", 0.0251, 0.7118, 0.6051], ["O", "2i", 0.1319, 0.1533, 0.8766], ["O", "2i", 0.1645, 0.1579, 0.621], ["O", "2i", 0.248, 0.5779, 0.2117], ["O", "2i", 0.2834, 0.9664, 0.3873], ["O", "2i", 0.2924, 0.9941, 0.1025], ["O", "2i", 0.3658, 0.3414, 0.4237], ["O", "2i", 0.3742, 0.3612, 0.9633], ["O", "2i", 0.3991, 0.7788, 0.7956], ["O", "2i", 0.4085, 0.4274, 0.6696]], "relaxed_in": "r²SCAN", "starting_structure": "a measured one from the Crystallography Open Database"}, "ground_state": {"method": "r²SCAN", "program": "our DFT code", "energy_above_hull_meV_per_atom": 10, "magnetic_order": "none"}, "notes_on_the_results": {"notes": ["Charges from +4 to −2 were calculated, in a supercell of 114 atoms whose images lie 10.9 Å apart. There, at one mean-value k-point, away from Γ, VASP relaxed 24 defect structures with PBEsol, and then, with r²SCAN, the best at each charge that the defect held. A relaxation stops, often at its first step in the second functional, once it is predicted to gain under 4 meV more in the first or 8 meV in the second, and that gain is counted. One that runs out of steps may have up to 50 meV left. The size correction (after Kumagai and Oba) uses a static permittivity of 8.8 to 12.8 by axis. Of three sites it is on the one that is lowest at a charge of −2, by 0.35 and 0.78 eV in PBEsol. Its other charges were started only there, and on another site its levels may differ.", "VASP then ran HSE06 on seven of the defect's structures and on the perfect cell, with the atoms held. Those are the states that were stable in r²SCAN or might become so, and the hybrid hasn't tested any other charge. The valence-band top is the perfect cell's highest level, moved by r²SCAN's step from its k-point to the true top, and the gap of 5.2 eV is HSE06's by our DFT code.", "As the Fermi level rises through the gap, the defect's charge goes from +3 to +2, then 0, then −1, then −2. (+3/+2) lies 0.30 eV above the valence-band top and 4.89 eV below the conduction-band bottom. (+2/0) lies 1.61 eV above the valence-band top and 3.58 eV below the conduction-band bottom. It takes more than one electron at once (negative U), and there the charge +1 lies 0.18 eV higher. (0/−1) lies 2.18 eV above the valence-band top and 3.01 eV below the conduction-band bottom. (−1/−2) lies 2.29 eV above the valence-band top and 2.90 eV below the conduction-band bottom.", "Counting from the valence-band top, the study from r²SCAN's energies, in the same gap, has (+3/+2) at 0.29 eV; (+2/+1) at 1.38 eV; (+1/−1) unsettled at 1.49 eV; (−1/−2) at 2.78 eV. That study's energy at a charge of −1 isn't plain r²SCAN's, whose self-interaction tends to spread a carrier. The trapped hole's energy is taken from its orbital, as calculated in the same structure without that carrier.", "At a charge of −2, it has 6 O at 2.17 to 2.63 Å, where Ge had 4 O at 1.72 to 1.87 Å, and lies 0.6 Å off the site, and 2 O atoms have moved 0.6 to 0.8 Å away from the defect's site. At a charge of −1, with one unpaired electron and 73% of the atoms' spin on one O, it has 6 O at 2.18 to 2.61 Å, where Ge had 4 O at 1.72 to 1.87 Å, and lies 0.6 Å off the site, and 3 O atoms have moved 0.5 to 0.7 Å off their sites. At a charge of 0, it has 6 O at 2.18 to 2.62 Å, where Ge had 4 O at 1.72 to 1.87 Å, and lies 0.6 Å off the site, and one O atom has moved 1.1 Å away from the defect's site, and two O have formed a bond of 1.52 Å. At a charge of +2, it has 5 O at 2.19 to 2.30 Å, where Ge had 4 O at 1.72 to 1.87 Å, and lies 0.9 Å off the site, and 2 O atoms have moved 1.1 to 1.3 Å off their sites, and two O have formed a bond of 1.50 Å. At a charge of +3, with one unpaired electron and 92% of the atoms' spin on two O, it has 5 O at 2.20 to 2.35 Å, where Ge had 4 O at 1.72 to 1.87 Å, and lies 0.9 Å off the site, and 2 O atoms have moved 1.3 Å off their sites, and two O have formed a bond of 1.38 Å.", "At a charge of +3, HSE06 leaves a force of 1.7 eV/Å, net of any in the perfect cell, on an atom, so that state might gain up to some tenths of an eV by relaxing. With self-interaction taken out, the study in r²SCAN traps a hole 2.78 eV from the valence-band top, at a charge of −1. Methods can differ by half an eV or more on such a carrier, even on one structure.", "That near the valence-band top, and at so high a charge, (+3/+2) may not lie in the gap at all, given the error of the correction for the cell's size.", "The charge −1 is stable by only 0.05 eV, which is within this method's error, so it may not be stable at all. In the study in r²SCAN, the last hole at a charge of +3 is bound hardly more deeply, if at all, than one that traps itself in the perfect crystal, which gains 1.06 eV with its self-interaction avoided. So it may belong or pass to the host, and that charge may not be stable. HSE06 often makes so wide a gap too narrow, by a few tenths of an eV or, in the widest, by over 2 eV, so levels may lie further from one edge or both than is given, and one just inside the true gap may be missed."]}, "run_times": {"this_property": ["Our DFT code, r²SCAN single point (38 atoms, 18 k-points): 9 s on 16 vCPUs (AMD EPYC).", "Our DFT code, HSE06 single point with band energies (38 atoms, 12 k-points, bands at 2 k-points): 4.3 min on 16 vCPUs (AMD EPYC).", "Our DFT code, r²SCAN single point with band energies (38 atoms, 48 k-points, bands at 4 k-points): 20 s on 16 vCPUs (AMD EPYC).", "Our DFT code, r²SCAN DFPT Γ-point phonons, permittivity and Born charges with their ground state (38 atoms, 18 k-points, further k-points of its own for the field's response): 2.5 min on 16 vCPUs (AMD EPYC).", "pydefect, finite-size charge corrections, 44 runs: 2 to 10 s each on 4 vCPUs, summing to 2.6 min.", "Its runs, timed or not, include those on the perfect crystal, and the semilocal search for the defect's structures."]}}